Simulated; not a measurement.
{"formula": "CuP10", "space_group": "P-1", "property": "point defect", "of": {"defect": "interstitial H"}, "method": {"name": "r²SCAN+rVV10 supercell at one k-point, searched from several starting structures in PBEsol, corrected for its size, and set against HSE06's band edges", "program": "VASP 6.6.1, with our DFT code for the band edges and the permittivity, and pydefect 0.10.1 for the correction"}, "notes": ["Charges from +1 to −1 were calculated, in a supercell of 88 atoms whose images lie 12.9 Å apart. There, at one mean-value k-point, away from Γ, VASP relaxed 13 defect structures with PBEsol, and then, with r²SCAN+rVV10, the best at each charge that the defect held. A relaxation stops, often at its first step in the second functional, once it is predicted to gain under 4 meV more in the first or 8 meV in the second, and that gain is counted. One that runs out of steps may have up to 50 meV left. The size correction (after Kumagai and Oba) uses a static permittivity of 7.8 to 12.4 by axis.", "H₂ is taken as no richer than at 1000 K and 1 bar, and all else is at 0 K.", "Only its likeliest places were calculated, so a lower one may have been missed. Only the nearest neighbours are listed, so longer bonds may be left out.", "The remaining notes are on the crystal's structure and ground state.", "The gap in r²SCAN+rVV10 is typically 20 to 30% too narrow, by our tests."], "structure": {"cell": {"a": 7.114, "b": 11.495, "c": 11.83, "alpha": 68.08, "beta": 83.5, "gamma": 84.02}, "sites": [["Cu", "2i", 0.2294, 0.1176, 0.468], ["Cu", "2i", 0.2262, 0.823, 0.7524], ["P", "2i", 0.0542, 0.3203, 0.9201], ["P", "2i", 0.0547, 0.5482, 0.6916], ["P", "2i", 0.0619, 0.8305, 0.462], ["P", "2i", 0.0672, 0.1018, 0.2005], ["P", "2i", 0.1626, 0.8968, 0.2638], ["P", "2i", 0.1672, 0.6307, 0.5004], ["P", "2i", 0.1725, 0.1276, 0.0086], ["P", "2i", 0.1848, 0.355, 0.7338], ["P", "2i", 0.2258, 0.4393, 0.9776], ["P", "2i", 0.2491, 0.2044, 0.259], ["P", "2i", 0.2504, 0.9054, 0.5453], ["P", "2i", 0.239, 0.6117, 0.795], ["P", "2i", 0.4796, 0.4271, 0.2918], ["P", "2i", 0.4892, 0.6497, 0.0567], ["P", "2i", 0.4766, 0.9063, 0.2677], ["P", "2i", 0.4881, 0.1594, 0.5327], ["P", "2i", 0.4794, 0.6381, 0.5127], ["P", "2i", 0.4849, 0.1471, 0.0131], ["P", "2i", 0.4925, 0.8862, 0.7923], ["P", "2i", 0.5002, 0.6278, 0.2487]], "relaxed_in": "r²SCAN+rVV10", "starting_structure": "a calculated one from the Materials Project"}, "values": {"host_band_gap_eV": 1.67, "stable_charges": [1, -1], "transition_levels": [{"charges": "+1/-1", "above_valence_band_eV": 1.1, "below_conduction_band_eV": 0.57}], "formation_energy_with_fermi_level_at_valence_band_top_eV": {"+1": 0.6, "0": 1.84, "-1": 2.8}, "formation_energy_with_fermi_level_in_mid_gap_eV": 1.44, "growth_for_these_energies": {"favours_the_defect": "most", "chemical_potentials_from_elements_at_0_K_eV": {"H": -0.71}, "in_equilibrium_with": ["H₂ gas at 1000 K and 1 bar"]}, "capture_of_a_carrier": {"charge_before": -1, "captures": "hole", "zero_phonon_line_eV": 0.96, "relaxation_energy_eV": 0.26, "mean_phonon_energy_meV": 53, "huang_rhys_factor": 4.9, "classical_barrier_to_nonradiative_capture_eV": 0.46, "emission_peak_if_radiative_eV": 0.7, "emission_width_at_300_K_eV": 0.32}}, "ground_state": {"method": "r²SCAN+rVV10", "program": "our DFT code", "energy_above_hull_meV_per_atom": 0, "magnetic_order": "none"}, "notes_on_the_results": {"notes": ["Aligned by the mean electrostatic potential, HSE06's valence-band top lies 0.31 eV below r²SCAN+rVV10's, and its conduction-band bottom 0.20 eV above r²SCAN+rVV10's, whose gap is 1.15 eV with the supercell's settings. Unless it is said below, a deep level stays put while those edges move, so its depth changes by that edge's shift.", "The level (+1/−1) takes more than one electron at once (negative U), and there the charge 0 lies 0.14 eV higher.", "At a charge of +1, it has 1 P at 1.43 Å. At a charge of −1, it has 1 P at 1.49 Å.", "At a charge of −1 the defect can capture a hole from the valence-band top, which frees 0.96 eV. The atoms then move, by 1.7 amu^½ Å in mass-weighted distance, and give 0.26 eV to phonons, so the emission peaks at 0.70 eV. By the forces that set off that motion, the phonons' mean energy is 53 meV, and so the Huang–Rhys factor is 4.9. That makes the band 0.28 eV wide at half its height in the cold, and 0.32 eV at 300 K. The two states' parabolas cross 0.46 eV up, which is the classical barrier to capture without light. Any error in HSE06's gap passes into these energies. This capture is at the level (0/−1), 0.96 eV above the valence-band top and 0.71 eV below the conduction-band bottom. That isn't among the levels above, since the state at a charge of 0 misses being stable by 0.14 eV where it comes nearest. In that state, with one unpaired electron and 56% of the atoms' spin on two P, it has 1 P at 1.46 Å. Stiff modes rule the phonons' mean energy, so the Huang–Rhys factor is a lower bound. In our tests in GaN, this method's emission peaks were 0.15 to 0.9 eV too low.", "H is bonded at −1 as it is at +1, so it isn't a hydride there, and the two electrons are on the host."], "on_the_method": {"known_error": "This sort of defect wasn't checked systematically, but donors' levels deeper than 0.1 eV were 0.4 eV from measured ones on average, and anion vacancies' 0.6 eV; formation energies were 0.5 eV off for Schottky and Frenkel pairs, nearly all in halides, and a like calculation of neutral oxygen vacancies was 0.8 eV off."}}, "run_times": {"this_property": ["Our DFT code, r²SCAN single point, 2 runs (44 atoms): 15 s (12 k-points) and 27 s (54 k-points) on 16 vCPUs (AMD EPYC).", "Our DFT code, r²SCAN single point with band energies, 3 runs (44 atoms, 12 k-points): from 28 s (bands at 45 k-points) to 51 s (bands at 84 k-points) on 16 vCPUs (AMD EPYC), summing to 1.9 min.", "Our DFT code, HSE06 single point with band energies (44 atoms, 8 k-points, bands at 5 k-points): 7.0 min on 32 vCPUs (AMD EPYC).", "Our DFT code, r²SCAN single point with band energies (44 atoms, 24 k-points, bands at 4 k-points): 15 s on 16 vCPUs (AMD EPYC).", "Our DFT code, r²SCAN DFPT Γ-point phonons, permittivity and Born charges with their ground state (44 atoms, 36 k-points, further k-points of its own for the field's response): 10 min on 16 vCPUs (AMD EPYC).", "pydefect, finite-size charge corrections, 14 runs: 2 to 3 s each on 4 vCPUs (AMD EPYC), summing to 30 s.", "Its runs, timed or not, include those on the perfect crystal, and any on an element, but not those behind its hull of competing phases."]}}